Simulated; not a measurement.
{"series": "CCHCHCHCCHCHC* → CCHCHCHC* + CHCHC* on Rh(111)", "what_changes": "the layer that covers the face", "about": "These values are gathered from the members' own records, and the series may have further members that aren't given here. A pair of members is compared in the methods that have both. The methods disagree on it if two put it in opposite orders, each by more than any stated margin, and it's otherwise too close to tell if one is within that margin. Signs are counted likewise. A percentage is null where the mean size is within the margin. Agreement between methods doesn't show that they're right.", "quantities": [{"quantity": "the top above the reactants, in eV", "methods_and_checks": ["Plane-wave PAW DFT. rev-vdW-DF2 made the structures and vibrations, from starts that learned potentials proposed, and r²SCAN+rVV10, optB88-vdW and RPBE are single points on those structures. optB88-vdW is close kin to rev-vdW-DF2, so their agreement shows little. RPBE has no dispersion, so it binds large fragments too weakly, to the slab and to each other. A star marks what is adsorbed. Energies are electronic, with no zero-point energy unless they say so. PET-MAD ran with D3 dispersion. A covered cell keeps its whole layer, and no barrier to getting through that is counted. Against 15 barriers of small molecules on Ru, Rh, Ir and NiAl, derived from measurements (three are those of functionals that match molecular beams, one of them RPBE), the mean absolute error was 0.41 eV (46% of the mean size) in rev-vdW-DF2, 0.50 (55%) in r²SCAN+rVV10, 0.35 (39%) in optB88-vdW and 0.16 (18%) in RPBE. On average rev-vdW-DF2 put the 7 from the gas 0.56 eV (77%) too low, the 5 splittings on the surface 0.29 eV (31%) too low and the 3 recombinations 0.28 eV (22%) too high. In rev-vdW-DF2, 29 differences between them of over 0.2 eV (0.87 on average) were 58% off, and 86% had the right sign. So rev-vdW-DF2 missed our pass mark (0.2 eV and 25%, with differences under 50% off and 85% right in sign). RPBE met it. Trends between faces are barely tested. No measured case had a halogen, a precursor or a large ligand, or was on Mo or a silicide. That check is of clean faces. Among spectators only two values were checked, water's binding among O on Ru and CO's barrier to burning among O on Rh (with 0.44 of a layer, against the measured 0.5), and the mean absolute error was 0.18 eV (20% of the mean size) in rev-vdW-DF2, 0.33 (37%) in r²SCAN+rVV10, 0.18 (21%) in optB88-vdW and 0.27 (30%) in RPBE. These are too few for a pass."], "members": [{"member": "none", "rev-vdW-DF2": 1.32, "r²SCAN+rVV10": 1.37, "optB88-vdW": 1.28, "RPBE": 1.23}, {"member": "I*, 3 in the cell, or 3.0 a nm²", "rev-vdW-DF2": 1.16, "r²SCAN+rVV10": 1.26, "optB88-vdW": 1.11, "RPBE": 0.96}, {"member": "N*, 4 in the cell, or 4.0 a nm²", "note": "Its own record lists doubts. ", "rev-vdW-DF2": 1.28, "r²SCAN+rVV10": 1.39, "optB88-vdW": 1.23, "RPBE": 1.14}], "agreement": {"margin": 0.05, "all methods but RPBE": {"on_each_member's_sign": {"agree": 3, "disagree": 0}, "on_each_pair's_order": {"agree": 2, "disagree": 0, "too_close_to_tell": 1}}, "all methods": {"on_each_member's_sign": {"agree": 3, "disagree": 0}, "on_each_pair's_order": {"agree": 2, "disagree": 0, "too_close_to_tell": 1}}, "r²SCAN+rVV10 against rev-vdW-DF2": {"on_each_member's_sign": {"agree": 3, "disagree": 0}, "on_each_pair's_order": {"agree": 2, "disagree": 0, "too_close_to_tell": 1}, "mean_difference": 0.0867, "mean_absolute_difference_as_percent_of_the_mean_size": 6.9, "mean_absolute_difference_in_changes_between_members_as_percent_of_their_mean_size": 37.5}, "optB88-vdW against rev-vdW-DF2": {"on_each_member's_sign": {"agree": 3, "disagree": 0}, "on_each_pair's_order": {"agree": 2, "disagree": 0, "too_close_to_tell": 1}, "mean_difference": -0.0467, "mean_absolute_difference_as_percent_of_the_mean_size": 3.7, "mean_absolute_difference_in_changes_between_members_as_percent_of_their_mean_size": 6.2}, "RPBE against rev-vdW-DF2": {"on_each_member's_sign": {"agree": 3, "disagree": 0}, "on_each_pair's_order": {"agree": 2, "disagree": 0, "too_close_to_tell": 1}, "mean_difference": -0.143, "mean_absolute_difference_as_percent_of_the_mean_size": 11.4, "mean_absolute_difference_in_changes_between_members_as_percent_of_their_mean_size": 68.7}}}]}